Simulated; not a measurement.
{"formula": "Ba2GaSi", "space_group": "P2_1/m", "property": "relaxed structure and formation energy", "method": {"name": "r²SCAN", "program": "dft", "known_error": "On alloys and other crystals with few anions or none in our tests, it missed measured formation enthalpies by 0.05 eV per atom and volumes by 1.5% on average. Its competing phases and elements may have used any of our builds. Put on one zero, their energies agreed within 0.13 meV per atom in nine of ten, but about one magnetic run in fifty ended in another state."}, "notes": ["A learned potential took the relaxation's first steps, and DFT finished it. No distortion of lower symmetry was looked for, except any that an order of spins or orbitals brings, so the crystal may be unstable against one.", "The hull is built from a list of measured and predicted phases of these elements, in the same method. Most of those were relaxed by a learned potential and then loosely by DFT, which in a few left the potential's cell as it was.", "The states at the Fermi level are averaged over about 0.1 eV.", "A label such as Ba1 counts that element's sites, in the structure's order.", "The formation energy is relative to bcc Ba, α-Ga and diamond Si."], "caution": "Some of these results are doubtful; see the notes after them.", "structure": {"cell": {"a": 6.781, "b": 4.299, "c": 9.773, "beta": 108.46}, "sites": [["Ba", "2e", 0.2066, 0.25, 0.4299], ["Ba", "2e", 0.7122, 0.25, 0.93], ["Ga", "2e", 0.6646, 0.25, 0.2772], ["Si", "2e", 0.1622, 0.25, 0.7806]], "relaxed_in": "r²SCAN", "before_relaxation": {"source": "a calculated one from the Alexandria database", "space_group": "P2_1/m", "cell": {"a": 6.869, "b": 4.293, "c": 9.826, "beta": 109.28}, "sites": [["Ba", "2e", 0.2098, 0.25, 0.4317], ["Ba", "2e", 0.7123, 0.25, 0.9273], ["Ga", "2e", 0.6697, 0.25, 0.2756], ["Si", "2e", 0.1612, 0.25, 0.7805]]}}, "values": {"formation_energy_eV_per_atom": -0.497, "energy_above_hull_meV_per_atom": 24, "cohesive_energy_eV_per_atom": 3.39, "band_gap_eV": 0.0, "states_at_fermi_level_per_eV_per_atom": 0.51, "unenhanced_sommerfeld_coefficient_mJ_per_K2_per_mol_of_atoms": 1.19, "density_g_per_cm3": 4.58, "volume_Å3_per_atom": 33.78, "magnetic_order": "ferromagnetic", "kind_of_order_is_decided_in_this_method": false, "net_moment_μB_per_formula_unit": 0.63, "dimensions_of_bonding": 3, "is_polar": false, "nearest_neighbours_Å": {"Ga–Si": 2.6, "Ba–Si": 3.44}, "neighbours": {"Ba1": "3 Si (2 at 3.44 and 1 at 3.53 Å), 4 Ga (2 at 3.46, 1 at 3.50 and 1 at 3.85 Å) and 8 Ba (2 at 4.10, 4 at 4.30 and 2 at 4.34 Å)", "Ba2": "4 Si (2 at 3.44, 1 at 3.55 and 1 at 3.78 Å), 3 Ga (2 at 3.46 and 1 at 3.51 Å) and 8 Ba (2 at 4.16, 2 at 4.28 and 4 at 4.30 Å)", "Ga": "2 Si at 2.60 Å (112° apart) and 7 Ba at 3.46 to 3.85 Å", "Si": "2 Ga at 2.60 Å (112° apart) and 7 Ba at 3.44 to 3.78 Å"}, "lowest_mixture_of_other_formulas": [{"formula": "Ba3Ga2Si2", "space_group": "Immm", "share_of_atoms": 0.438, "formation_energy_eV_per_atom": -0.558, "structure_is_by_analogy": true}, {"formula": "Ba2Si", "space_group": "Pnma", "share_of_atoms": 0.375, "formation_energy_eV_per_atom": -0.448, "structure_is_from": "the Materials Project"}, {"formula": "BaGa2", "space_group": "P6/mmm", "share_of_atoms": 0.188, "formation_energy_eV_per_atom": -0.577, "structure_is_from": "the Materials Project"}], "energy_above_that_mixture_meV_per_atom": 24}, "notes_on_the_results": {"notes": ["Another structure of this formula, one built by analogy with a form of Sr₂GaSi, in space group Amm2, lies 3 meV per atom below the crystal, which counts as a tie, and has nearly the same volume.", "The magnetic order is undecided, since a rougher run with opposed spins, which are slight within the atomic spheres, ended near or below parallel spins and wasn't followed up. DFT often gives a metal weak moments that the real one lacks, so this one's may not be real."]}, "run_times": {"relaxation_and_ground_state": ["The learned potential PET-MAD, first guess at the structure, which DFT may not use (8 atoms): 12 s on 4 vCPUs (AMD EPYC).", "r²SCAN single point, 7 runs (8 atoms): from 10 s (120 k-points, light settings) to 23 s (120 k-points, spin-polarised, light settings) on 4 vCPUs (AMD EPYC), summing to 2.0 min.", "r²SCAN single point, 6 runs: from 9 s (16 atoms, 60 k-points, spin-polarised, light settings) to 18 s (8 atoms, 324 k-points, spin-polarised) on 16 vCPUs (AMD EPYC), summing to 74 s.", "r²SCAN relaxation, 2 runs (8 atoms, 144 k-points): 13 s (6 steps) and 16 s (spin-polarised, 5 steps) on 16 vCPUs (AMD EPYC).", "r²SCAN single point with band energies (8 atoms, 324 k-points, bands at 252 k-points, spin-polarised): 31 s on 16 vCPUs (AMD EPYC).", "Together these used 45 vCPU-minutes."]}}